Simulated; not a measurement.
{"formula": "Sc4P3", "space_group": "I-43d", "property": "Bader charges", "method": {"name": "r²SCAN, with Bader's analysis of the density", "program": "our DFT code", "known_error": "In our tests on over 100 crystals, our DFT code's and VASP's mean charges of an element differed by 0.01 e in the median, and by about 0.3 e at most, in perchlorates, where our DFT code's match a calculation with all the electrons."}, "notes": ["A Bader charge is not an oxidation state: in a salt it's usually smaller, and in an alloy it also counts how the atoms share the space.", "Our own script averages the atoms' charges, and gives any maximum of the density on a bond between two like atoms of a non-metal or metalloid to those atoms.", "Electrons between the atoms, as in an electride, count as an atom's unless the density has a maximum there."], "structure": {"cell": {"a": 7.929}, "sites": [["Sc", "16c", 0.0676, 0.0676, 0.0676], ["P", "12a", 0.375, 0, 0.25]], "relaxed_in": "r²SCAN", "starting_structure": "a calculated one, made by putting other elements into a structure from the Materials Project or the Crystallography Open Database and relaxing it with the learned potential PET-OMat"}, "values": {"mean_charges_e": {"Sc": 1.51, "P": -2.01}, "mean_basin_volumes_Å3": {"Sc": 11.2, "P": 26.6}}, "ground_state": {"method": "r²SCAN", "program": "our DFT code", "energy_above_hull_meV_per_atom": 43, "magnetic_order": "none"}, "run_times": {"this_property": ["Our DFT code, r²SCAN single point with Bader charges (14 atoms, 7×7×7 k-mesh): 24 s on 4 vCPUs (AMD EPYC)."]}}